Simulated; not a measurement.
{"formula": "Ti4NbIn5", "space_group": "P4/mmm", "property": "magnetic ground state among collinear orders", "method": {"name": "r²SCAN", "program": "dft", "known_error": "On metals with no moment on V to Ni or in an f shell in our tests, it told rightly whether a magnet has a net moment or is an antiferromagnet in 4 of 7, gave moments to 7 of 18 that have no magnetic order, and made weak magnets' moments several times too large. Its competing phases and elements may have used any of our builds. Put on one zero, their energies agreed within 0.13 meV per atom in nine of ten, but about one magnetic run in fifty ended in another state."}, "notes": ["The moments are spins alone, and a site's is that within a sphere whose radius is about 0.4 of its atom's shortest bond.", "A label such as Ti1 counts that element's sites, in the structure's order."], "caution": "Some of these results are doubtful; see the notes after them.", "values": {"magnetic_order": "antiferromagnetic", "kind_of_order_is_decided_in_this_method": true, "net_moment_μB_per_formula_unit": 0.0, "site_moments_μB": {"Ti1": [0.84, -0.84], "Ti2": [0.82, -0.82], "Nb": [0.38, -0.38]}, "list_of_orders": [{"order": "the ground state's order (spins opposed in all of the Ti1–Ti1 pairs at 2.97 Å, all of the Nb–Nb pairs at 2.97 Å, all of the Ti1–Ti2 pairs at 4.25 Å and all of the Ti2–Ti2 pairs at 4.30 Å)", "energy_meV_per_magnetic_atom": -19.7}, {"order": "spins opposed in all of the Ti1–Ti1 pairs at 2.97 Å, all of the Ti1–Ti2 pairs at 4.25 Å and all of the Ti2–Ti2 pairs at 4.30 Å (no moment on Nb)", "energy_meV_per_magnetic_atom": -10.9}, {"order": "spins opposed in all of the Ti1–Ti1 pairs at 2.97 Å, all of the Ti1–Ti2 pairs at 4.25 Å and none of the Ti2–Ti2 pairs at 4.30 Å (0.6 μB on Ti and no moment on Nb)", "energy_meV_per_magnetic_atom": -9.7}, {"order": "no moments", "energy_meV_per_magnetic_atom": 0}]}, "structure": {"cell": {"a": 2.975, "c": 21.723}, "sites": [["Ti", "2g", 0, 0, 0.2018], ["Ti", "2g", 0, 0, 0.4006], ["Nb", "1a", 0, 0, 0], ["In", "1d", 0.5, 0.5, 0.5], ["In", "2h", 0.5, 0.5, 0.1019], ["In", "2h", 0.5, 0.5, 0.3012]], "relaxed_in": "r²SCAN", "starting_structure": "a calculated one from the Alexandria database"}, "ground_state": {"method": "r²SCAN", "program": "dft", "energy_above_hull_meV_per_atom": 19}, "notes_on_the_results": {"notes": ["By their coarse meshes of k-points, the list's energies can be several meV off.", "Spins are opposed in all of the Ti1–Ti1 pairs at 2.98 Å and in all of the Ti2–Ti2 pairs at 2.98 Å. Only some starts reach its moments, and DFT often gives such a metal moments that the real one lacks, so this one's may not be real.", "This is the lowest state found from 29 collinear starts. The list's distances and energies, per Ti, are from rougher runs with fewer k-points, on the structure relaxed from parallel spins. With the two compared states relaxed and with the full k-points, this state lies 22 meV per Ti below the state without moments. The list leaves out further states, from −9.5 up."]}}